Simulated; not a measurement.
{"formula": "NaPbBrF2", "space_group": "P4mm", "property": "refractive index and optical absorption", "method": {"name": "r²SCAN by independent particles, moved to HSE06's gap, without excitons, local fields, phonons or spin–orbit coupling", "program": "dft", "known_error": "In our tests on 54 crystals with direct gaps over 1.2 eV, it missed the refractive index measured below the gap by 3% on average, while Abbe numbers were about a quarter too high, and absorption near the edge was often only half the measured."}, "notes": ["The onsets share the error of HSE06's gap. In our tests on ten halides of Tl or Pb, HSE06 without spin–orbit coupling missed the measured gap by 0.3 eV on average, either way.", "In our tests on five halides of Tl or Pb, HSE06's gap with the coupling was 0.4 to 1.0 eV narrower than the measured one.", "Coordinates of k are in the reciprocal axes of the conventional cell.", "The remaining notes are on the crystal's structure and ground state.", "Without spin–orbit coupling, the gap in r²SCAN of a halide of Tl or Pb is typically about 10% too narrow.", "With spin–orbit coupling a gap in r²SCAN is usually too narrow, so it needn't be nearer the real one than the gap without."], "caution": "Some of these results are doubtful; see the notes after them.", "structure": {"cell": {"a": 4.114, "c": 6.664}, "sites": [["Na", "1a", 0, 0, 0], ["Pb", "1b", 0.5, 0.5, 0.3343], ["Br", "1a", 0, 0, 0.571], ["F", "2c", 0.5, 0, 0.1372]], "relaxed_in": "r²SCAN", "starting_structure": "a calculated one from the Alexandria database"}, "values": {"refractive_index_at_long_wavelengths": 1.78, "electronic_permittivity": 3.18, "refractive_index_at_589_nm": 1.83, "refractive_index_at_589_nm_by_polarisation": {"across c": 1.87, "along c": 1.75}, "birefringence_at_long_wavelengths": 0.101, "birefringence_at_589_nm": 0.118, "abbe_number": 25, "onset_of_direct_absorption_at_1_per_μm_eV": 4.89, "onset_above_band_gap_eV": 0.52, "onset_of_direct_absorption_at_10_per_μm_eV": 5.31, "direct_absorption_at_589_nm_per_μm": 0, "efficiency_of_an_ideal_solar_cell_0.5_μm_thick_by_direct_absorption_percent": 0.0}, "ground_state": {"method": "r²SCAN", "program": "dft", "energy_above_hull_meV_per_atom": 11, "magnetic_order": "none"}, "notes_on_the_results": {"notes": ["Every transition is moved up by 0.64 eV, which makes the least direct gap 4.89 eV, as in HSE06. The band gap in HSE06 is 4.37 eV, and without phonons nothing is absorbed between the two.", "The transition across r²SCAN's least direct gap, at a point near k = (0.04, 0.04, 0.49), is allowed: its Kane energy 2|p|²/m is 1.38 eV, as a mean over polarisations (1.7 across c and 0.72 along c). Another strong transition lies only 0.11 eV higher, and isn't counted.", "Up to 12 eV, the mean ε₂, smoothed by 0.1 eV, has 5 peaks, of which the lowest in energy and the most prominent are 5.5 at 6.0 eV, 5.6 at 6.6 eV, 5.0 at 7.5 eV and 2.9 at 10.9 eV.", "Spin–orbit coupling, which is left out, narrows the least direct gap by 0.45 eV, and may move the onsets by as much."]}, "run_times": {"this_property": ["HSE06 single point with band energies (5 atoms, 75 k-points, bands at 5 k-points): 14 s on 16 vCPUs (Intel Xeon).", "r²SCAN single point with independent-particle optics (5 atoms, 150 k-points, 75-point k-mesh for the optics, 44 bands, k·p interpolation between the k-points): 16 s on 4 vCPUs (AMD EPYC).", "r²SCAN single point with independent-particle optics (5 atoms, 150 k-points, 1 k-point for the optics, 12 empty bands): 7 s on 4 vCPUs (AMD EPYC).", "Together these used 5.3 vCPU-minutes."]}}